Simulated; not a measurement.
{"film": "amorphous In–Ga–Zn oxide (In:Ga:Zn = 1:3:2)", "defect": "an oxygen vacancy", "series": "Oxygen vacancies in amorphous In–Ga–Zn oxide (In:Ga:Zn = 1:3:2), from site to site", "method": "Plane-wave PAW DFT in our DFT code, at the one k-point (¼, ¼, ¼) and at the film's own fixed lattice. r²SCAN found the structures, with the middle of a smooth cutoff at 330 eV in the searches and then at 540 eV. HSE06, DD-PBE0 and HISS are single points at those structures, at 510 eV. DD-PBE0 has 1/ε∞ = 0.294 of exact exchange, by the film's calculated ε∞, and HISS is a double range-separated hybrid. An even number of electrons was relaxed without spin, and then tested for a lower magnetic state in r²SCAN, but in the hybrids only at saddles with a narrow gap. \"HSE06, relaxed\" is no single point, but has each structure converged again in HSE06. At each charge DFT relaxed starting structures about the site, and for a full shell that stayed there a learned potential proposed more. The lowest form at the site was taken, which needn't be the lowest in the cell. Where hops were searched, it then settled, step by step, into any lower minimum that it reaches with its electrons kept, either over less than 0.2 eV or, if that minimum is no hop away, by a way no higher than its lowest hop. Values are for the settled form unless they say otherwise. A vacancy lies at that O site of the perfect film which is left over when all O are matched to those by the least movement, so it can move while trapped electrons stay on some of the same metals. An ionised one often settles at another site, and its main level then includes that move. Annealing, which wasn't done, would let an ionised one find lower sites and the glass close up further about it, and so raise its levels. A formation energy has the Fermi level at the conduction edge, counts O from ½O₂ and H from ½H₂ at rest, and has Kumagai and Oba's correction for a charge's images. A level (q/q′) is the Fermi level at which those charges tie. Levels are counted from the same method's conduction edge in the perfect cell, with its atoms at rest, so a negative one is in the gap and a positive one in the band. That edge is at Γ, from a 2×2×2 mesh. Electrons that spread over more than a quarter of the atoms are the band's, and give no value. Atoms' shares and charges, lengths and harmonic wavenumbers are r²SCAN's. A free energy adds the ideal gas and three modes for each atom that comes or goes, and no other change in the film's vibrations or edges. To see whether the glass itself had relaxed, each full shell's form was undone, with any missing O put back in the best of up to 25 holes. A form one hop away wasn't, and may include such a gain. It's the end of one of the lowest few hops, and others may end lower. In, Ga and Zn count as bonded to O within 2.65, 2.35 and 2.5 Å, and to H within 2.45, 2.2 and 2.25. A bond to O is broken or made if it passes that by 0.15 Å on both sides. Coordinates are in Å from the O, the vacant site, the H or the middle of two H.", "film's_making": "The film is modelled by 8 cubic, periodic and stoichiometric cells of 168 atoms, with no surface and no hydrogen of their own. A learned potential cooled each from a melt, at 10 K/ps from 1,900 to 700 K, at no pressure. r²SCAN relaxed the cells to zero pressure, though a cube keeps a shear stress of about 1 GPa, and aged them: it put a vacancy (neutral, and +2) or a proton at each O, or a hydride beside each metal atom, relaxed, undid that and relaxed again, and kept any form that was over 0.04 eV lower with no O–O or metal–metal bond. A wider search can still find lower ones. A sputtered or ALD film isn't made so, and its structure may differ.", "known_errors": "At 34 sites r²SCAN's search was repeated with twice the effort and another seed. Of their 60 forms, 49 kept their energy within 0.05 eV. Seven came out lower, by up to 0.4 eV (about 30% of r²SCAN's gap), and four higher, by up to 0.75. Forms in five compositions were relaxed again in cells eight times as large, in r²SCAN at the lower cutoff and with no new search. Some bare vacancies then gave their electrons to the band, and fell by 0.4 to 1.5 eV (30% of r²SCAN's gap or more), so the small cell can hold forms that a film wouldn't. They were all three neutral ones whose filled level lay within 0.3 eV of the conduction edge, three of 13 from there to 0.7, and seven of nine at +1 within 0.6, but none of 13 deeper forms. With electrons kept at the defect, 39 levels moved by 0.05 eV (root mean square; 4% of that gap), and 81 formation energies by 0.06, but 20 others, in which more than five atoms move over 0.5 Å, by 0.18 (15%). At the same structures, 16 r²SCAN levels differed in VASP by 0.04 eV, and 40 formation energies by 0.07 (root mean squares; 3 and 5% of the gap). From each method's conduction edge, 29 levels lay on average 0.57 eV higher in r²SCAN than in the RPA with G₀W₀'s edge, and 0.40 higher in HSE06 (19 and 14% of G₀W₀'s gap). DD-PBE0's and HISS's differed from the RPA's by 2 and 5% of it (root mean squares), though their gaps are 17% wider. Where the ionised vacancy barely stays at its site, how far it settles depends on the search. ", "lab_check": "We found no measured thermodynamic level or formation energy of this defect in an amorphous film, so those and their trends with composition are unchecked. In crystalline ZnO, each method makes the vacancy deep, with no stable +1 charge, as is observed. Its filled level's depth there was 32% (1.0 eV) less than its absorption peak's energy in HSE06, which misses our bar of 0.8 eV, and 9 to 11% less in DD-PBE0 and HISS. With no bar set, 53 neutral vacancies' filled levels in amorphous InGaZnO₄ were compared with the mean optical depths of states in two sorts of transistor, which were put down to vacancies only by comparison with DFT. On average HSE06's were 17 and 31% too shallow, DD-PBE0's 36 and 13% too deep, and HISS's within 15%. HSE06's gap of amorphous InGaZnO₄ is 21% under measured ones, and DD-PBE0's and HISS's are 8 to 9% over.", "cell": {"atoms": "In12 Ga36 Zn24 O96", "side_Å": 12.84, "film's_density_g/cm³": 5.48}, "site": "cell 8, site 108 (GaZn3), an O that was chosen at random, apart from its cell's others", "that_O_in_the_perfect_film": {"its_metals_(and_how_many_O_each_has)": "Ga at 1.89 Å (5 O), Zn at 1.99 Å (4 O), Zn at 1.99 Å (4 O), Zn at 2.00 Å (4 O)", "Bader_charge_e": -1.31, "electron's_potential_energy_over_the_mean_at_O_eV": 0.15, "atoms_within_3.5_Å_xyz": "O 0.00 0.00 0.00; Ga 1.52 -0.07 1.12; Zn -1.91 -0.18 0.50; Zn -0.48 1.70 -0.93; Zn -0.08 -1.52 -1.30; O -2.04 -1.20 -1.38; O 2.36 -1.42 -0.21; O -2.43 1.59 -0.28; O 1.17 -1.79 2.00; O 0.73 0.57 2.78; O -0.44 0.98 -2.73; O 2.64 1.34 0.51; O -1.94 -0.89 2.41; O 0.35 3.25 -0.15; O 0.01 -3.32 -0.43; Ga -0.07 -1.12 3.16; Ga 1.50 -3.00 0.63"}, "cell's_gap_eV": {"r²SCAN": 1.59, "HSE06": 2.72, "DD-PBE0": 3.86, "HISS": 3.68, "HSE06, relaxed": 2.79}, "calculated_static_permittivity_in_the_correction": 11.3, "charges": [{"charge": "+2", "starting_structures": "29, of which 1 went to another place or bonding", "has_settled_at_another_O_site": {"its_metals_(and_how_many_O_each_has)": "Ga at 1.96 Å (5 O), Zn at 2.04 Å (5 O), In at 2.11 Å (6 O), Ga at 2.16 Å (5 O)", "Bader_charge_e": -1.31, "electron's_potential_energy_over_the_mean_at_O_eV": 0.1}, "from_the_chosen_site_Å": 5.01, "film's_change": {"furthest_move": "O by 2.79 Å", "move_over_0.5_Å": "7 O, 3 Ga and 2 In", "bonds_broken": "4 In–O, 3 Ga–O and 3 Zn–O", "bonds_made": "2 In–O, 6 Ga–O and 5 Zn–O"}, "atoms_within_3.5_Å_xyz": "O -0.52 1.12 -0.62; In 1.31 1.51 0.40; Ga -2.16 0.86 0.17; Zn 1.79 -0.95 -1.25; Ga -0.48 -0.53 2.33; O -2.00 -0.65 1.22; O 0.17 -2.04 1.49; O 0.72 0.81 2.33; O 2.51 -0.62 0.51; In -1.10 -2.47 -0.23; O 0.64 -2.46 -1.42; Zn -0.26 1.52 -2.54; O 1.06 0.06 -2.86; Ga 2.01 -2.11 1.49; O -1.81 -1.74 -2.13; O 2.46 1.82 -1.31", "formation_energy_eV": {"r²SCAN": 2.54, "HSE06": 2.76, "DD-PBE0": 3.75, "HISS": 3.71, "HSE06, relaxed": 2.81}, "of_which_the_images'_correction_in_r²SCAN_eV": 0.48, "formation_energy_at_the_chosen_site,_before_it_settles_eV": {"r²SCAN": 3.1, "HSE06": 3.45, "DD-PBE0": 4.5, "HISS": 4.66, "HSE06, relaxed": 3.54}}, {"charge": "+1", "starting_structures": "7, of which 5 gave electrons to the conduction band", "trapped_electrons": {"of_the_highest_filled_level": "Zn with 3 O has 25% (and gains 0.32 e), Ga with 3 O has 20% (and gains 0.42 e)", "closest_of_those_metals": "Zn–Ga at 2.79 Å, against 3.49 in the perfect film"}, "film's_change": {"furthest_move": "Zn by 2.18 Å", "move_over_0.5_Å": "4 Zn, 4 Ga and 7 O", "bonds_broken": "1 In–O, 3 Ga–O and 4 Zn–O", "bonds_made": "3 Ga–O and 8 Zn–O"}, "trapped_electrons'_Kohn–Sham_level_eV": {"r²SCAN": -1.18, "HSE06": -1.89, "DD-PBE0": -2.94, "HISS": -2.58, "HSE06, relaxed": -1.82}, "formation_energy_eV": {"r²SCAN": 4.38, "HSE06": 4.42, "DD-PBE0": 4.94, "HISS": 5.07, "HSE06, relaxed": 4.44}, "of_which_the_images'_correction_in_r²SCAN_eV": 0.09}, {"charge": "0", "starting_structures": "35, of which 9 gave electrons to the conduction band", "trapped_electrons": {"of_the_highest_filled_level": "Zn with 3 O has 23% (and gains 0.56 e), Ga with 3 O has 19% (and gains 0.66 e)", "closest_of_those_metals": "Zn–Ga at 2.45 Å, against 3.49 in the perfect film"}, "film's_change": {"furthest_move": "Zn by 1.52 Å", "move_over_0.5_Å": "4 Zn, 3 Ga and 5 O", "bonds_broken": "1 In–O, 3 Ga–O and 3 Zn–O", "bonds_made": "2 Ga–O and 5 Zn–O"}, "atoms_within_3.5_Å_xyz": "Zn -0.95 0.18 -0.63; Ga 0.79 0.40 1.06; O 0.85 -1.41 1.80; O 2.29 -1.53 -0.40; O -0.49 0.86 -2.63; O -1.93 -1.31 -1.60; O 2.54 1.33 0.55; O -2.25 1.83 -0.54; Zn -0.53 2.60 -1.33; O 0.61 1.21 2.70; Zn -0.44 -2.48 -1.92; Ga 1.38 -2.84 0.63", "trapped_electrons'_Kohn–Sham_level_eV": {"r²SCAN": -1.12, "HSE06": -1.81, "DD-PBE0": -2.83, "HISS": -2.41, "HSE06, relaxed": -1.83}, "formation_energy_eV": {"r²SCAN": 4.06, "HSE06": 3.9, "DD-PBE0": 3.96, "HISS": 4.21, "HSE06, relaxed": 3.89}}], "level_(+2/0)_from_the_conduction_edge_eV": {"r²SCAN": 0.76, "HSE06": 0.57, "DD-PBE0": 0.1, "HISS": 0.25, "HSE06, relaxed": 0.54}, "stable_charge_at_the_conduction_edge,_before_any_hop": {"r²SCAN": "+2", "HSE06": "+2", "DD-PBE0": "+2", "HISS": "+2", "HSE06, relaxed": "+2"}, "those_methods_agree_on_it": true, "levels_with_every_charge_at_the_chosen_site_eV": {"(+2/0)": {"r²SCAN": 0.48, "HSE06": 0.22, "DD-PBE0": -0.27, "HISS": -0.23, "HSE06, relaxed": 0.18}, "(+2/+1)": {"r²SCAN": 1.28, "HSE06": 0.97, "DD-PBE0": 0.44, "HISS": 0.41, "HSE06, relaxed": 0.9}, "(+1/0)": {"r²SCAN": -0.33, "HSE06": -0.53, "DD-PBE0": -0.98, "HISS": -0.86, "HSE06, relaxed": -0.55}}, "correlation_energy_U_there,_the_second_electron's_level_less_the_first's_eV": {"r²SCAN": -1.61, "HSE06": -1.5, "DD-PBE0": -1.43, "HISS": -1.27, "HSE06, relaxed": -1.45}, "repeats": [{"method": "Exact exchange with RPA correlation in our DFT code, on r²SCAN's orbitals, with a screening cutoff of 200 eV and at the same k-point and structures. The program warns of so coarse a mesh, but in one InGaZnO₄ cell a 2×2×2 one moved a level and two barriers by under 0.01 eV (about 1% of a barrier). The gap and the edge are G₀W₀'s, on r²SCAN, with a 2×2×2 mesh and a screening cutoff of 100 eV, and the images' correction is r²SCAN's.", "cell's_gap_eV": 3.2, "level_(+2/0)_from_the_conduction_edge_eV": 0.19}], "notes": ["At charge +2, the film doesn't go back once the defect is undone, but in r²SCAN stays 0.17 eV over where it began.", "At charge 0, the film doesn't go back once the defect is undone, but in r²SCAN stays 0.20 eV over where it began."], "note_on_the_runs": "A run of rough relaxations has up to four, with the time of all and the steps of the longest.", "run_times": ["rough r²SCAN relaxations of a search, in our DFT code, 35 runs (167 to 168 atoms): 57 to 792 s each on 8 vCPUs (AMD EPYC, Intel Xeon).", "relaxations with a learned potential, and not DFT, 2 runs (167 atoms): 4 to 6 s each on one shared H100.", "r²SCAN relaxation and single point, in our DFT code, 7 runs (167 to 168 atoms): 181 to 1,765 s each on 8 vCPUs (AMD EPYC, Intel Xeon).", "single points in HSE06, DD-PBE0, HISS, with the search for lower states, in our DFT code (167 atoms): 40 s on one H100.", "HSE06 relaxation and single point, in our DFT code (167 atoms): 26 s on one H100.", "rough r²SCAN relaxations of a search, in our DFT code, 12 runs (167 to 168 atoms): 189 to 1,999 s each on 4 vCPUs (AMD EPYC, Intel Xeon).", "single points in HSE06, DD-PBE0, HISS, with the search for lower states, in our DFT code, 4 runs (167 to 168 atoms): 36 to 147 s each on one H200.", "HSE06 relaxation and single point, in our DFT code, 4 runs (167 to 168 atoms): 20 to 61 s each on one H200.", "the molecule O₂ in each method, in our DFT code (2 atoms): 68 s on one H200.", "r²SCAN force constants by finite differences, in our DFT code (168 atoms): 255 s on 8 vCPUs (AMD EPYC).", "single point with r²SCAN, then GW, in our DFT code (168 atoms): 41 s on one H200.", "single point with r²SCAN, then the RPA, in our DFT code (167 atoms): 96 s on one H100.", "single point with r²SCAN, then the RPA, in our DFT code (167 atoms): 93 s on one H200.", "single points in r²SCAN, HSE06, DD-PBE0, HISS, with the search for lower states, in our DFT code (168 atoms): 141 s on one H200.", "single points in HSE06, with the search for lower states, in our DFT code (168 atoms): 35 s on one H200."]}